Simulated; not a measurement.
{"formula": "Sr2CaTi3O9", "space_group": "Pm", "property": "Bader charges", "method": {"name": "r²SCAN, with Bader's analysis of the density", "program": "our DFT code", "known_error": "In our tests on over 100 crystals, our DFT code's and VASP's mean charges of an element differed by 0.01 e in the median, and by about 0.3 e at most, in perchlorates, where our DFT code's match a calculation with all the electrons."}, "notes": ["A Bader charge is not an oxidation state: in a salt it's usually smaller, and in an alloy it also counts how the atoms share the space.", "Our own script averages the atoms' charges, and gives any maximum of the density on a bond between two like atoms of a non-metal or metalloid to those atoms.", "The remaining notes are on the crystal's structure and ground state.", "The gap in r²SCAN is typically 20 to 30% too narrow, by our tests."], "structure": {"cell": {"a": 5.505, "b": 23.207, "c": 5.51, "beta": 90.13}, "sites": [["Sr", "1a", 0, 0, 0], ["Sr", "1a", 0.5006, 0, 0.5041], ["Sr", "2c", 0.0015, 0.334, 1.0004], ["Sr", "2c", 0.0055, 0.1672, 0.0162], ["Sr", "2c", 0.5019, 0.3328, 0.5019], ["Ca", "1b", 0.0068, 0.5, 0.0478], ["Ca", "1b", 0.4974, 0.5, 0.5475], ["Ca", "2c", 0.4984, 0.1668, 0.5335], ["Ti", "2c", 0.5025, 0.0846, 0.0165], ["Ti", "2c", 0.5023, 0.2499, 0.0145], ["Ti", "2c", 0.5066, 0.419, 0.024], ["Ti", "2c", 0.9967, 0.4186, 0.5229], ["Ti", "2c", 0.9981, 0.0841, 0.5131], ["Ti", "2c", 0.9992, 0.2502, 0.513], ["O", "1a", 0.0429, 0, 0.4892], ["O", "1a", 0.4657, 0, 0.0147], ["O", "1b", 0.5698, 0.5, 0.9794], ["O", "1b", 0.9382, 0.5, 0.4888], ["O", "2c", 0.0464, 0.3345, 0.4963], ["O", "2c", 0.2239, 0.4282, 0.7799], ["O", "2c", 0.2438, 0.0896, 0.7629], ["O", "2c", 0.2492, 0.2438, 0.7582], ["O", "2c", 0.2752, 0.2397, 0.2669], ["O", "2c", 0.2796, 0.0949, 0.2713], ["O", "2c", 0.286, 0.4298, 0.2798], ["O", "2c", 0.4621, 0.3343, 0.0109], ["O", "2c", 0.547, 0.1671, 0.9762], ["O", "2c", 0.7279, 0.4092, 0.7234], ["O", "2c", 0.7436, 0.0755, 0.7356], ["O", "2c", 0.7487, 0.2586, 0.7407], ["O", "2c", 0.7706, 0.256, 0.2371], ["O", "2c", 0.7747, 0.0789, 0.2321], ["O", "2c", 0.7823, 0.4113, 0.2224], ["O", "2c", 0.95, 0.1671, 0.5083]], "relaxed_in": "r²SCAN", "starting_structure": "a calculated one from the Alexandria database"}, "values": {"mean_charges_e": {"Sr": 1.62, "Ca": 1.63, "Ti": 2.33, "O": -1.32}, "mean_basin_volumes_Å3": {"Sr": 15.2, "Ca": 11.8, "Ti": 6.7, "O": 12.6}}, "ground_state": {"method": "r²SCAN", "program": "our DFT code", "energy_above_hull_meV_per_atom": 11, "magnetic_order": "none"}, "run_times": {"this_property": ["Our DFT code, r²SCAN single point with Bader charges (60 atoms, 50 k-points): 62 s on 16 vCPUs (AMD EPYC)."]}}